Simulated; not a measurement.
{"formula": "CaCl2", "space_group": "Pnnm", "property": "lattice thermal conductivity", "of": {"temperature_K": 600}, "method": {"name": "the phonons' Boltzmann equation with three-phonon, four-phonon and isotope scattering, and wave-like tunnelling between branches, on forces from r²SCAN+rVV10", "program": "The DFT code, phono3py 4.13 and FourPhonon 1.3, with our own scripts for the force constants", "known_error": "In our tests near 300 K, some in PBEsol, crystals that were too anharmonic for this method or had imaginary modes came out at 0.3 to 4 times the measured value."}, "notes": ["Wavevectors q are in the reciprocal axes of the conventional cell.", "The remaining notes are on the crystal's structure and ground state.", "A real form can lie above another if it is made at high pressure or temperature. DFT can also misrank two forms, as r²SCAN puts rutile above anatase, and hcp Co above bcc.", "The gap of a halide in r²SCAN+rVV10 is typically 25 to 35% too narrow, by our tests."], "caution": "Some of these results are doubtful; see the notes after them.", "values": {"conductivity_W_per_m_K": null}, "structure": {"cell": {"a": 6.16, "b": 6.463, "c": 4.124}, "sites": [["Ca", "2a", 0, 0, 0], ["Cl", "4g", 0.2628, 0.3402, 0]], "relaxed_in": "r²SCAN+rVV10", "starting_structure": "a measured one from the Crystallography Open Database"}, "ground_state": {"method": "r²SCAN+rVV10", "program": "dft", "energy_above_hull_meV_per_atom": 10, "magnetic_order": "none"}, "notes_on_the_results": {"notes": ["The conductivity isn't settled, since in displacements as large as thermal motion's at 600 K the cubic forces are 35.4% of the harmonic ones, and we trust force constants of the lattice at rest only up to 30%. The fitted force constants give no imaginary phonon.", "Its phonons' widths are on average 8.4% of their frequencies, where we trust this perturbation theory only up to 8%. Without four-phonon scattering, whose calculated rates are unsure once they are so high, the mean width would be 4.7%. The solution itself came to 1.28 W/(m K), as a mean over directions. That and the figures below may be far off, and count as no values. In our tests, crystals that were too anharmonic mostly came out at 0.4 to 0.9 times their measured conductivities, but CuI at 4 times. The force constants were fitted to the forces in 156 randomly displaced supercells, with Born charges found by perturbation theory with r²SCAN.", "By direction, the solution came to 1.14 W/(m K) along a, 1.32 along b and 1.37 along c.", "The heat capacity is 1.49 MJ/(m³ K). In displacements as large as classical thermal motion's, the cubic forces are 35% of the harmonic ones. The strongest bonds set that figure, which says little of a loosely held atom. Over all the modes, most of which carry little heat, the phonons' widths are on average 8.4% of their frequencies, and would be 4.7% without four-phonon scattering. Four-phonon collisions make 32% of the scattering of those that carry the heat.", "Half of the heat is carried by phonons below 70 cm⁻¹, and nine tenths below 207, in a spectrum that reaches 324. Half is carried by free paths of over 2.3 nm, in modes that hold 6.1% of the heat capacity. Half is carried by phonons that are faster than 2.3 km/s, and half by those that live longer than 1.1 ps. These medians follow whichever modes still carry the heat, so more scattering can raise them.", "By frequency, in steps of 25 cm⁻¹ from zero, the shares of the heat are 17, 21, 14, 11, 10, 5, 4, 6, 6 and 2%, with 5% above 250. By branch, counted from the lowest at each wavevector, the first 6 carry 24, 19, 6, 5, 6 and 4%, and the other 12 together 37%.", "These are the 8 modes with the largest shares of the heat on this mesh of 2,057 wavevectors, each with its number of equivalent wavevectors, its frequency, speed and lifetime, and their joint share: branch 2 at q = (1/11, 1/11, 1/17), ×8, 23 cm⁻¹, 2.9 km/s, 12 ps, 1.4%; branch 2 at q = (0, 0, 1/17), ×2, 11 cm⁻¹, 2.4 km/s, 40 ps, 1.1%; branch 1 at q = (0, 1/11, 1/17), ×4, 16 cm⁻¹, 2.3 km/s, 23 ps, 1.0%; branch 1 at q = (0, 1/11, 0), ×2, 11 cm⁻¹, 2.4 km/s, 37 ps, 1.0%; branch 1 at q = (1/11, 0, 1/17), ×4, 17 cm⁻¹, 2.4 km/s, 18 ps, 0.8%; branch 1 at q = (0, 0, 1/17), ×2, 10 cm⁻¹, 2.2 km/s, 37 ps, 0.8%; branch 2 at q = (1/11, 1/11, 0), ×4, 15 cm⁻¹, 2.2 km/s, 20 ps, 0.8%; branch 1 at q = (1/11, 0, 0), ×2, 10 cm⁻¹, 2.1 km/s, 36 ps, 0.8%. The modes nearest Γ also stand for the longer waves that the mesh misses, so their shares, and those of the lowest frequencies, depend on the mesh. The four-phonon rates are sampled at random, so the lifetime and share of a mode that is scattered mostly that way can be far off.", "It would be 46% higher without four-phonon scattering, the same with one isotope of each element, and 1% lower by relaxation times, which treat every collision as resisting the flow. Tunnelling between modes gives 25% of it, or 0.32 W/(m K), which is left out of the shares of the heat above. Our own correction for the longest sound waves, which phono3py's mesh samples poorly, gives 4% of the conductivity. In grains of 100 nm, whose walls scatter every phonon, it is 1.20 W/(m K), or 94% as much. That includes 0.32 W/(m K) of tunnelling, which was calculated again with the walls' scattering added to the modes' widths. Of the heat in those grains, tunnelling aside, half is carried below 77 cm⁻¹ and nine tenths below 210, and the lowest three branches carry 45%. With tunnelling, the conductivity within such a grain is 1.08 W/(m K) along a, 1.24 along b and 1.28 along c. Tunnelling isn't calculated again for the mean values without four-phonon scattering and with one isotope of each element, but is held at 0.32 W/(m K).", "By the fitted force constants, the lowest optical mode at Γ is 59 cm⁻¹, with 100% of its kinetic energy on Cl; and the lowest mode of the waves that double the cell, at q = (1/2, 1/2, 0), is 45 cm⁻¹, with 53% of its kinetic energy on Ca and 47% on Cl. A mode can be low because its atoms are heavy, so these shares needn't show which atom is held most loosely.", "At 600 K its phonons are strongly damped. Heat then also shifts their frequencies, which is left out, and can change the value by a third or more.", "A separate calculation of its harmonic spectrum, by frozen waves, found no imaginary mode at its own wavevectors.", "The remaining notes are on the crystal's structure and ground state.", "The crystal lies 10 meV per atom above another structure of this formula, one built by analogy in space group Pbca."]}, "run_times": {"this_property": ["Drawing of randomly displaced supercells: 1 s on 4 vCPUs (AMD EPYC).", "r²SCAN+rVV10 single point, 140 runs: from 7 s (18 atoms, 4 k-points) to 21 s (30 atoms, 6 k-points) on 4 vCPUs (AMD EPYC), summing to 27 min.", "r²SCAN+rVV10 single point, 20 runs (30 atoms): from 4 s to 9 s (both of those: 2×2×2 k-mesh) on 16 vCPUs (AMD EPYC), summing to 2.4 min.", "r²SCAN DFPT permittivity and Born charges with their ground state (6 atoms, 54 k-points, further k-points of its own for the field's response): 19 s on 4 vCPUs (AMD EPYC).", "phono3py and FourPhonon, phonon Boltzmann transport with three-phonon scattering and randomly sampled four-phonon processes, after a fit of force constants to given forces (6 atoms, 2,057 three-phonon q-points): 4.8 min on 16 vCPUs (AMD EPYC).", "Together these used 3.7 vCPU-hours."]}}